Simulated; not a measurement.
{"formula": "Ni15InAl4", "space_group": "P4/mmm", "property": "Bader charges", "method": {"name": "r²SCAN, with Bader's analysis of the density", "program": "our DFT code", "known_error": "In our tests on over 100 crystals, our DFT code's and VASP's mean charges of an element differed by 0.01 e in the median, and by about 0.3 e at most, in perchlorates, where our DFT code's match a calculation with all the electrons."}, "notes": ["Sites are numbered by element in the order of the structure's list, and are given only where an element's atoms differ by 0.05 e or more.", "A Bader charge is not an oxidation state: in a salt it's usually smaller, and in an alloy it also counts how the atoms share the space.", "Our own script averages the atoms' charges, and gives any maximum of the density on a bond between two like atoms of a non-metal or metalloid to those atoms.", "Electrons between the atoms, as in an electride, count as an atom's unless the density has a maximum there.", "The remaining notes are on the crystal's structure and ground state.", "r²SCAN can give a metal moments that are too large, or that the real one lacks, and can choose the wrong order."], "caution": "The crystal's structure or ground state is in some doubt; see the notes after the results.", "structure": {"cell": {"a": 3.568, "c": 17.754}, "sites": [["Ni", "1a", 0, 0, 0], ["Ni", "2e", 0, 0.5, 0.5], ["Ni", "2g", 0, 0, 0.2064], ["Ni", "2g", 0, 0, 0.4021], ["Ni", "4i", 0, 0.5, 0.1095], ["Ni", "4i", 0, 0.5, 0.3043], ["In", "1c", 0.5, 0.5, 0], ["Al", "2h", 0.5, 0.5, 0.2065], ["Al", "2h", 0.5, 0.5, 0.4023]], "relaxed_in": "r²SCAN", "starting_structure": "a calculated one from the Alexandria database"}, "values": {"mean_charges_e": {"Ni": -0.58, "In": 0.55, "Al": 2.03}, "charges_of_unlike_sites_e": {"Ni1": -0.24, "Ni2": -0.71, "Ni3": -0.59, "Ni4": -0.62, "Ni5": -0.45, "Ni6": -0.71}, "mean_basin_volumes_Å3": {"Ni": 12.8, "In": 13.8, "Al": 5.1}}, "ground_state": {"method": "r²SCAN", "program": "our DFT code", "energy_above_hull_meV_per_atom": 19, "magnetic_order": "ferromagnetic", "kind_of_order_is_decided_in_this_method": false}, "notes_on_the_results": {"notes": ["The remaining notes are on the crystal's structure and ground state.", "The magnetic order is undecided, since the lowest states are too close to rank with confidence."]}, "run_times": {"this_property": ["Our DFT code, r²SCAN single point with Bader charges (20 atoms, 968 k-points, spin-polarised): 83 s on 16 vCPUs (AMD EPYC)."]}}